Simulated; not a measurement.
{"material": "amorphous SiO₂/largely crystalline HfO₂ with an oxide layer of 75% Sm and 25% Ta", "family": "dipole layers between amorphous silica and largely crystalline hafnia", "design": {"dopant": "Sm", "codopant": "Ta", "share": 25}, "added_cations_1e14_per_cm2": {"Sm": 5.44, "Ta": 1.81}, "method": "Learned potentials made this structure. NEP89 quenched the two films, and PET-MAD relaxed them, and then, with every mass set to 25 u, melted the middle of the stack at 5000 K, held it at 3200 K for 4.5 ps, cooled it to 1400 K in 9 ps and then to 100 K, and relaxed it. r²SCAN in our DFT code at 500 eV (PAW, Γ point, dipole correction) then relaxed it for up to 12 steps, towards 0.12 eV/Å. Atoms tagged 0 stayed where the potentials put them, and those tagged 2 moved as one body. The undoped stacks' and crystalline oxides' values were calculated beforehand in our DFT code, with the same PAW files. A threshold shift is the vacuum step of a blank, which is the same stack with a layer of HfO₂, less this stack's. The learned potential is poor for open 4f shells, so it melted Y in place of Sm, and only the DFT relaxation tells the two apart. There Sm is trivalent, with its 4f electrons held in the core, so their levels are left out of the gap.", "check_against_measurements": "This method missed its check: for six elements, differences between mean shifts were 0.32 V off, where 0.25 was allowed and predicting no change gives 0.44. That supports a large change's direction, and not its size. The other quantities are unchecked. No measured shift was compared for Sm.", "limits": "There is no silicon channel, gate metal or fixed charge, and the layer was put at the interface by hand. The potentials have no explicit long-range electrostatics. PET-MAD's energies favour large dipoles more than r²SCAN's do, so it probably exaggerates differences between layers. The slab's free faces can set its gap. The melt's height is fixed by an assumed volume for each oxide, which the added thickness mostly repeats.", "note": "This is one small glass. Its step scatters from glass to glass by 0.6 to 1.2 V, depending on the layer, so only the mean of many is a prediction. A state's shares are as our DFT code divides it among the atoms, and another division would give other shares.", "caution": "Some of these results are doubtful; see the notes after them.", "zero_of_the_shifts": "The blank only adds HfO₂ to HfO₂, which should shift nothing, yet its vacuum step lies 0.26 ± 0.05 V from that of the stack with no layer, for an unknown cause. So the zero of these shifts is unsure by about that much, and those from the blank were mostly more negative than the measured ones.", "threshold_shift_of_all_cells_V": {"mean": -0.351, "standard_error": 0.07, "cells": 128, "mean_from_the_stack_with_no_layer": -0.087}, "r2SCAN": {"vacuum_step_hafnia_less_silica_eV": 0.211, "slab_gap_eV": 4.377, "highest_filled_state_shares": {"Si": 0.0, "O": 0.94, "Hf": 0.04, "Ta": 0.01, "Sm": 0.01}, "lowest_empty_state_shares": {"Si": 0.01, "O": 0.44, "Hf": 0.26, "Ta": 0.26, "Sm": 0.02}, "threshold_shift_V": -0.607, "largest_force_left_eV_per_angstrom": 0.111, "dopants": {"Sm": {"effective_coordination_number": 5.61, "oxygen_bond_angstrom": 2.336, "share_of_its_oxygens_on_Si": 0.53, "share_of_its_oxygens_on_Hf": 0.63}, "Ta": {"effective_coordination_number": 5.03, "oxygen_bond_angstrom": 1.944, "share_of_its_oxygens_on_Si": 0.09, "share_of_its_oxygens_on_Hf": 0.73}}, "Si_O_Si_bridges": 42, "oxygens_on_one_Si": 12, "O_O_bonds": 0}, "structure_from_the_learned_potentials": {"cell_angstrom": [10.5, 10.5, 30.0], "elements": "Si O O Si Si Si Si O O Si Si O Si O O O O O O Si O O Si O O O O Si O Si O Si O O O O O O Si O O O Si O Si O Si Si O Si O Si Si O O Si O O O O O O O Si O Si O O O O O O O O O O Hf O O O O O O Hf Hf O Hf Hf Hf Hf O Hf O O Hf Hf Hf O O O O O O Hf Hf O O O O O O O Hf O O Hf O O O O O Hf O Hf O O O O O O O Hf O Hf O Hf Hf O O O Hf O Hf Hf O Ta Sm Sm O O Sm Sm Sm O O O O O O Ta O O O O O Sm", "tags": "1110011111001010100011011001101010001010101110000111001010011011011101011112112112111111121112112111212211211121221112212111221212211211211122111111111111111111111111", "positions_angstrom": [[9.375, 10.017, 13.677], [3.54, 4.2, 10.403], [2.835, 8.437, 11.433], [3.596, 3.694, 6.403], [5.059, 10.08, 8.223], [5.236, 3.194, 13.766], [0.935, 1.428, 12.873], [8.055, 1.079, 11.001], [4.798, 2.22, 12.539], [2.099, 7.024, 11.777], [6.963, 6.134, 7.99], [6.933, 4.547, 8.281], [8.817, 10.148, 10.706], [4.485, 0.013, 5.013], [2.348, 1.087, 12.155], [4.47, 0.942, 7.527], [8.242, 0.572, 14.048], [0.477, 1.61, 7.67], [4.698, 9.013, 7.075], [1.615, 8.083, 6.862], [1.158, 4.274, 11.609], [10.059, 5.878, 9.14], [4.222, 6.594, 6.356], [8.512, 3.575, 10.408], [9.007, 5.487, 13.498], [10.227, 4.294, 7.012], [6.672, 10.283, 8.389], [4.307, 8.973, 11.079], [10.408, 1.851, 11.681], [5.058, 1.201, 6.01], [6.39, 4.359, 13.466], [3.952, 9.093, 5.611], [9.871, 10.371, 9.483], [4.401, 7.62, 5.075], [2.312, 8.982, 5.653], [0.42, 6.954, 6.789], [1.971, 6.254, 10.305], [8.428, 6.353, 7.288], [4.344, 3.158, 9.447], [5.656, 6.439, 7.098], [7.647, 9.094, 10.442], [4.059, 3.789, 7.951], [8.876, 2.361, 11.51], [3.798, 1.714, 10.067], [7.362, 3.322, 9.209], [4.502, 2.638, 5.559], [7.608, 0.792, 7.491], [0.862, 3.185, 7.487], [8.03, 2.126, 8.362], [6.948, 7.669, 10.705], [0.6, 7.072, 12.422], [1.97, 4.615, 10.209], [9.959, 5.845, 7.528], [2.048, 3.235, 6.387], [7.82, 6.684, 11.554], [10.395, 0.1, 7.924], [6.669, 7.055, 9.254], [1.39, 3.783, 8.914], [3.802, 5.15, 5.755], [4.391, 9.522, 9.569], [4.568, 10.326, 11.99], [8.996, 0.065, 7.061], [8.496, 3.034, 12.896], [3.85, 1.271, 11.62], [0.916, 9.347, 7.663], [8.031, 4.258, 13.833], [5.912, 2.972, 9.843], [5.479, 7.922, 11.431], [6.688, 1.162, 6.174], [8.07, 3.82, 15.368], [2.917, 7.122, 7.271], [5.633, 2.209, 14.993], [3.618, 7.871, 21.508], [5.399, 9.389, 19.216], [2.972, 8.206, 17.778], [6.788, 0.288, 24.987], [7.376, 5.225, 16.816], [1.186, 8.166, 15.287], [8.718, 6.064, 23.347], [6.797, 6.659, 15.45], [9.574, 2.58, 19.85], [9.982, 4.024, 22.606], [6.601, 10.063, 15.987], [10.015, 0.221, 18.598], [2.042, 4.438, 13.528], [10.133, 5.55, 20.121], [2.56, 1.788, 19.348], [6.267, 6.519, 19.967], [0.116, 2.369, 21.587], [5.316, 5.864, 23.857], [9.376, 7.595, 21.121], [5.582, 2.353, 22.034], [1.507, 3.551, 20.36], [3.628, 9.456, 23.815], [6.95, 10.29, 20.088], [10.365, 5.955, 22.104], [7.655, 7.642, 22.641], [3.516, 0.084, 20.761], [0.393, 0.24, 13.865], [1.291, 2.74, 17.905], [6.7, 4.866, 24.831], [3.173, 2.842, 15.932], [0.42, 7.565, 23.111], [5.548, 9.907, 23.797], [3.562, 8.819, 19.772], [6.942, 8.296, 20.873], [7.462, 2.731, 22.898], [6.261, 6.148, 22.07], [9.199, 6.448, 16.289], [4.399, 6.672, 19.316], [2.04, 2.528, 22.732], [9.174, 8.652, 14.542], [2.792, 0.599, 22.56], [6.114, 7.935, 23.967], [1.548, 0.284, 18.229], [10.475, 7.393, 19.219], [6.774, 4.583, 19.858], [6.434, 0.32, 22.18], [4.674, 4.151, 22.834], [4.0, 4.191, 13.984], [3.562, 6.596, 24.359], [2.892, 4.033, 21.876], [1.293, 5.961, 18.237], [10.217, 6.798, 14.662], [8.597, 9.322, 23.258], [9.941, 0.856, 22.702], [7.897, 0.79, 18.426], [8.953, 2.452, 24.937], [7.253, 6.789, 18.212], [1.889, 5.69, 22.325], [4.508, 1.342, 23.384], [0.236, 4.177, 18.719], [3.13, 10.385, 15.602], [8.23, 0.98, 23.818], [1.199, 0.919, 20.747], [10.256, 9.358, 21.951], [8.354, 4.107, 24.032], [1.216, 8.48, 20.183], [9.074, 10.168, 20.4], [6.462, 1.807, 20.291], [2.512, 7.723, 23.115], [1.507, 9.654, 22.863], [7.646, 2.951, 19.145], [3.334, 5.945, 17.786], [3.533, 4.032, 18.425], [2.873, 8.482, 15.875], [4.933, 6.255, 14.452], [7.809, 1.474, 16.068], [3.955, 2.655, 20.811], [9.856, 0.942, 16.698], [1.494, 1.373, 16.135], [7.862, 8.324, 16.508], [5.129, 10.442, 14.556], [3.285, 6.515, 15.874], [6.603, 3.007, 17.406], [1.255, 2.585, 13.948], [8.891, 4.21, 17.932], [9.612, 8.801, 18.046], [1.014, 5.297, 14.839], [4.542, 3.063, 17.117], [9.509, 9.654, 12.078], [4.168, 1.515, 18.119], [3.024, 6.185, 12.806], [4.354, 8.396, 14.563], [5.192, 5.003, 16.701], [9.691, 5.791, 11.207]]}, "structure_after_r2SCAN": {"cell_angstrom": [10.5, 10.5, 30.0], "elements": "Si O O Si Si Si Si O O Si Si O Si O O O O O O Si O O Si O O O O Si O Si O Si O O O O O O Si O O O Si O Si O Si Si O Si O Si Si O O Si O O O O O O O Si O Si O O O O O O O O O O Hf O O O O O O Hf Hf O Hf Hf Hf Hf O Hf O O Hf Hf Hf O O O O O O Hf Hf O O O O O O O Hf O O Hf O O O O O Hf O Hf O O O O O O O Hf O Hf O Hf Hf O O O Hf O Hf Hf O Ta Sm Sm O O Sm Sm Sm O O O O O O Ta O O O O O Sm", "tags": "1110011111001010100011011001101010001010101110000111001010011011011101011112112112111111121112112111212211211121221112212111221212211211211122111111111111111111111111", "positions_angstrom": [[9.411, 10.074, 13.583], [3.585, 4.274, 10.373], [2.794, 8.474, 11.381], [3.596, 3.694, 6.403], [5.059, 10.08, 8.223], [5.479, 3.322, 13.553], [0.964, 1.599, 12.784], [8.103, 1.108, 11.01], [5.024, 2.184, 12.462], [2.082, 7.054, 11.771], [6.963, 6.134, 7.99], [6.933, 4.547, 8.281], [8.803, 10.152, 10.689], [4.485, 0.013, 5.013], [2.466, 1.271, 12.251], [4.47, 0.942, 7.527], [8.142, 0.515, 13.88], [0.477, 1.61, 7.67], [4.698, 9.013, 7.075], [1.615, 8.083, 6.862], [1.272, 4.267, 11.686], [10.059, 5.895, 9.117], [4.222, 6.594, 6.356], [8.5, 3.586, 10.402], [9.229, 5.54, 13.528], [10.227, 4.294, 7.012], [6.672, 10.283, 8.389], [4.264, 8.994, 11.051], [10.54, 1.85, 11.456], [5.058, 1.201, 6.01], [6.741, 4.314, 13.179], [3.952, 9.093, 5.611], [9.842, 10.343, 9.457], [4.401, 7.62, 5.075], [2.312, 8.982, 5.653], [0.42, 6.954, 6.789], [1.908, 6.258, 10.315], [8.428, 6.353, 7.288], [4.349, 3.196, 9.443], [5.656, 6.439, 7.098], [7.596, 9.116, 10.464], [4.059, 3.789, 7.951], [9.002, 2.376, 11.44], [3.777, 1.762, 10.044], [7.362, 3.323, 9.209], [4.502, 2.638, 5.559], [7.608, 0.792, 7.491], [0.862, 3.185, 7.487], [8.03, 2.126, 8.362], [6.928, 7.678, 10.738], [0.602, 7.207, 12.422], [1.98, 4.606, 10.256], [9.959, 5.845, 7.528], [2.048, 3.235, 6.387], [7.714, 6.731, 11.714], [10.395, 0.1, 7.924], [6.72, 7.016, 9.294], [1.39, 3.783, 8.914], [3.802, 5.15, 5.755], [4.374, 9.482, 9.526], [4.585, 10.366, 11.87], [8.996, 0.065, 7.061], [8.88, 3.031, 12.893], [3.92, 1.336, 11.598], [0.916, 9.347, 7.663], [8.299, 4.267, 13.768], [5.913, 2.969, 9.833], [5.425, 7.914, 11.422], [6.688, 1.162, 6.174], [8.191, 3.905, 15.304], [2.917, 7.122, 7.271], [5.715, 2.476, 14.915], [3.783, 8.129, 21.302], [5.526, 9.61, 19.088], [3.248, 8.345, 17.481], [6.97, 0.468, 24.81], [7.526, 5.391, 16.71], [1.452, 8.31, 15.07], [8.9, 6.244, 23.17], [7.0, 6.768, 15.313], [9.668, 2.879, 19.783], [10.164, 4.204, 22.429], [6.729, 10.261, 16.012], [10.337, 0.418, 18.571], [2.298, 4.451, 13.786], [10.31, 5.7, 19.948], [2.748, 1.965, 19.158], [6.353, 6.706, 19.846], [0.279, 2.569, 21.423], [5.498, 6.044, 23.68], [9.564, 7.761, 20.953], [5.757, 2.555, 21.864], [1.685, 3.724, 20.186], [3.811, 9.636, 23.638], [7.133, 10.473, 19.941], [10.544, 6.135, 21.93], [7.837, 7.822, 22.464], [3.552, 0.334, 20.53], [0.364, 0.395, 13.72], [1.324, 2.76, 17.82], [6.882, 5.046, 24.654], [3.175, 3.364, 15.522], [0.602, 7.745, 22.934], [5.73, 10.087, 23.62], [3.657, 9.028, 19.527], [7.116, 8.463, 20.694], [7.644, 2.911, 22.72], [6.431, 6.333, 21.906], [9.402, 6.588, 16.286], [4.502, 6.828, 19.137], [2.222, 2.707, 22.555], [9.335, 8.756, 14.513], [2.974, 0.779, 22.383], [6.296, 8.115, 23.79], [1.885, 0.293, 18.087], [10.682, 7.529, 19.034], [6.882, 4.764, 19.767], [6.616, 0.5, 22.003], [4.856, 4.331, 22.657], [4.35, 4.424, 13.584], [3.744, 6.776, 24.182], [3.068, 4.218, 21.679], [1.476, 6.12, 18.034], [10.428, 6.926, 14.654], [8.779, 9.502, 23.081], [10.123, 1.036, 22.525], [8.135, 0.995, 18.347], [9.135, 2.631, 24.76], [7.389, 6.915, 18.119], [2.071, 5.87, 22.148], [4.691, 1.522, 23.206], [0.395, 4.35, 18.545], [3.43, 10.511, 15.343], [8.412, 1.16, 23.641], [1.151, 1.105, 20.339], [10.422, 9.528, 21.806], [8.536, 4.287, 23.855], [1.426, 8.618, 19.984], [9.233, 10.328, 20.279], [6.575, 1.963, 20.119], [2.694, 7.903, 22.938], [1.689, 9.834, 22.686], [7.762, 3.158, 19.049], [3.543, 6.138, 17.517], [3.592, 4.184, 18.131], [3.177, 8.613, 15.572], [5.316, 6.532, 13.856], [8.03, 1.629, 16.088], [4.138, 2.855, 20.603], [10.105, 0.98, 16.61], [1.761, 1.437, 15.995], [8.026, 8.522, 16.525], [5.556, 10.627, 14.276], [3.694, 6.691, 15.564], [6.647, 3.149, 17.338], [1.162, 2.744, 13.89], [9.028, 4.307, 17.769], [9.839, 8.996, 17.982], [1.22, 5.458, 14.954], [4.659, 3.306, 16.779], [9.532, 9.62, 12.012], [4.123, 1.731, 17.644], [3.002, 6.253, 12.8], [4.623, 8.608, 14.188], [5.372, 5.174, 16.666], [9.731, 5.847, 11.243]]}, "notes_on_the_results": {"known_limit": "Where our DFT code holds a lanthanide's 4f shell in the core, it uses pslibrary's PAW files with an added f projector. That projector was set by agreement with VASP, so a repeat in VASP isn't wholly independent. "}, "run_times": ["melt and quench of 2 cells with the learned potential PET-MAD, 64 runs (166 atoms): 3,091 to 5,809 s each on 4 vCPUs (AMD EPYC, Intel Xeon).", "r²SCAN relaxation in our DFT code, 128 runs (166 atoms): 147 to 1,119 s each on 16 vCPUs (AMD EPYC, Intel Xeon).", "HSE06 single point in our DFT code, 4 runs (166 atoms): 480 to 665 s each on 16 vCPUs (AMD EPYC)."]}